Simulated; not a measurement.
{"formula": "Na2CrHf2Te6", "space_group": "C2/m", "property": "magnetic ground state among collinear orders", "method": {"name": "r²SCAN+rVV10", "program": "dft", "known_error": "On metals of V to Ni other than oxides and halides in our tests, it told rightly whether a magnet has a net moment or is an antiferromagnet in 82 of 96, made strong magnets' net moments 14% too large on average, and gave moments to 13 of 22 that have no magnetic order. Its competing phases and elements may have used any of our builds. Put on one zero, their energies agreed within 0.13 meV per atom in nine of ten, but about one magnetic run in fifty ended in another state."}, "notes": ["The moments are spins alone, and a site's is that within a sphere whose radius is about 0.4 of its atom's shortest bond.", "A label such as Te1 counts that element's sites, in the structure's order.", "The values with spin–orbit coupling rest on a further run, with no atom moved and the spins started along c. All the others leave it out.", "The polarisation is averaged over about 0.1 eV.", "Moments that are too large can reverse the polarisation's sign, as they do in iron.", "In our tests, without rVV10, r²SCAN made most magnetic metals' net moments too large, a few by over half. A weak moment can be several times too large, and even a large one may not be real.", "r²SCAN puts the magnetic metals Cr, Fe and Co too low in energy beside many of their compounds, so this crystal's energy above the hull may be too high."], "caution": "Some of these results are doubtful; see the notes after them.", "structure": {"cell": {"a": 7.055, "b": 12.297, "c": 7.84, "beta": 107.57}, "sites": [["Na", "4g", 0, 0.164, 0], ["Cr", "2c", 0, 0, 0.5], ["Hf", "4h", 0, 0.327, 0.5], ["Te", "4i", 0.2559, 0, 0.2884], ["Te", "8j", 0.2485, 0.1635, 0.7257]], "relaxed_in": "r²SCAN+rVV10", "starting_structure": "a calculated one from the Alexandria database"}, "values": {"magnetic_order": "ferromagnetic", "kind_of_order_is_decided_in_this_method": false, "net_moment_μB_per_formula_unit": 3.95, "magnetisation_T": 0.14, "site_moments_μB": {"Cr": 3.6, "Hf": 0.08, "Te1": -0.05}, "spin_polarisation_at_fermi_level_percent": 22, "with_spin_orbit": {"sizes_of_spin_moments_μB": {"Cr": 3.6}, "net_spin_moment_μB_per_formula_unit": 3.91}, "without_it_on_the_same_k_points": {"sizes_of_spin_moments_μB": {"Cr": 3.59}, "net_spin_moment_μB_per_formula_unit": 3.91}, "list_of_orders": [{"order": "parallel spins", "energy_meV_per_magnetic_atom": 0}, {"order": "spins opposed in all of the Cr–Cr pairs at 7.06 Å, half at 7.09 Å and all at 7.84 Å", "energy_meV_per_magnetic_atom": 1.6}, {"order": "spins opposed in none of the Cr–Cr pairs at 7.06 Å, none at 7.09 Å and all at 7.84 Å", "energy_meV_per_magnetic_atom": 2.0}, {"order": "spins opposed in none of the Cr–Cr pairs at 7.06 Å, all at 7.09 Å and all at 7.84 Å", "energy_meV_per_magnetic_atom": 2.4}]}, "ground_state": {"method": "r²SCAN+rVV10", "program": "dft", "energy_above_hull_meV_per_atom": 38}, "notes_on_the_results": {"notes": ["By their coarse meshes of k-points, the list's energies can be several meV off.", "The magnetic order is undecided, since the lowest states are too close to rank with confidence. One of them has opposed spins and no net moment, and the values are for another.", "This is the lowest state found from six collinear starts. The list's distances and energies, per Cr, are from rougher runs with fewer k-points, on the structure relaxed from parallel spins. With the full k-points, and relaxed only where that promised a gain, the best other state lies 1.5 meV per Cr higher. The list leaves out further states, from +2.8 up.", "The minority spin has a gap of 0.67 eV, with the Fermi level within 0.05 eV of its upper edge.", "The ground state's bands, in r²SCAN+rVV10, touch or overlap only slightly, and that functional can close a real gap."]}}